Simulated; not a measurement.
{"series": "Core levels after a step on α-cristobalite SiO₂(101) with 4.9 single silanols per nm²: first MMe₃ binds at O–H and loses Me as CH₄; and in this step NH₃ replaces the grafted group's Me with NH₂, releasing CH₄", "what_changes": "the central atom M", "about": "These values are gathered from the members' own records, and the series may have further members that aren't given here. A pair of members is compared in the methods that have both. The methods disagree on it if two put it in opposite orders, each by more than any stated margin, and it's otherwise too close to tell if one is within that margin. Signs are counted likewise. A percentage is null where the mean size is within the margin. Agreement between methods doesn't show that they're right.", "quantities": [{"quantity": "N 1s binding energy from the clean face's vacuum level, in eV", "methods_and_checks": ["Plane-wave PAW DFT in VASP 6.6.1, as the difference of total energies with and without a core hole, corrected on a surface for the hole's periodic images. Each functional takes the same structure, which r²SCAN+rVV10 in our DFT code relaxed, mostly from a learned potential's proposal. Each element's binding energies are tied to one measured line, so the functionals' agreement on their size shows little, and it's their changes between members that test them. The runs have a frozen core, and on our test molecules r²SCAN's 2p shifts of Al, Si, P and S were on average 6 to 7% larger than all-electron PySCF's, by up to 0.6 eV, and some metals' were off by as large a share or more. A small shift whose initial- and final-state parts nearly cancel can be off by a larger one. A member with unlike atoms of an element gives the sort that its note names. Unless the quantity names an element, that atom can be of another element from one member to the next, as the one that binds comes first. Outside metals each face has its own zero, its vacuum level, so a change of binding energy between faces includes that of their potentials, and spectra wouldn't show it as it stands. Members can differ in their site and coverage, and their own records have the known errors."], "members": [{"member": "Al", "note": "1s of N in CH5AlN, bonded to 2 H and Al; its sort is unchecked against measurements", "r²SCAN": 403.96, "HSE06": 403.97, "PBEsol": 404.01}, {"member": "Ga", "note": "1s of N in CH5GaN, bonded to 2 H and Ga; its sort is unchecked against measurements", "r²SCAN": 404.46, "HSE06": 404.49, "PBEsol": 404.51}, {"member": "In", "note": "1s of N in CH5InN, bonded to 2 H and In; its sort is unchecked against measurements", "r²SCAN": 404.34, "HSE06": 404.37, "PBEsol": 404.4}], "agreement": {"margin": 0.1, "all methods": {"on_each_member's_sign": {"agree": 3, "disagree": 0}, "on_each_pair's_order": {"agree": 3, "disagree": 0}}, "HSE06 against r²SCAN": {"on_each_member's_sign": {"agree": 3, "disagree": 0}, "on_each_pair's_order": {"agree": 3, "disagree": 0}, "mean_difference": 0.0233, "mean_absolute_difference_as_percent_of_the_mean_size": 0.0, "mean_absolute_difference_in_changes_between_members_as_percent_of_their_mean_size": 4.0}, "PBEsol against r²SCAN": {"on_each_member's_sign": {"agree": 3, "disagree": 0}, "on_each_pair's_order": {"agree": 3, "disagree": 0}, "mean_difference": 0.0533, "mean_absolute_difference_as_percent_of_the_mean_size": 0.0, "mean_absolute_difference_in_changes_between_members_as_percent_of_their_mean_size": 2.0}}}, {"quantity": "C 1s binding energy from the clean face's vacuum level, in eV", "methods_and_checks": ["Plane-wave PAW DFT in VASP 6.6.1, as the difference of total energies with and without a core hole, corrected on a surface for the hole's periodic images. Each functional takes the same structure, which r²SCAN+rVV10 in our DFT code relaxed, mostly from a learned potential's proposal. Each element's binding energies are tied to one measured line, so the functionals' agreement on their size shows little, and it's their changes between members that test them. The runs have a frozen core, and on our test molecules r²SCAN's 2p shifts of Al, Si, P and S were on average 6 to 7% larger than all-electron PySCF's, by up to 0.6 eV, and some metals' were off by as large a share or more. A small shift whose initial- and final-state parts nearly cancel can be off by a larger one. A member with unlike atoms of an element gives the sort that its note names. Unless the quantity names an element, that atom can be of another element from one member to the next, as the one that binds comes first. Outside metals each face has its own zero, its vacuum level, so a change of binding energy between faces includes that of their potentials, and spectra wouldn't show it as it stands. Members can differ in their site and coverage, and their own records have the known errors."], "members": [{"member": "Al", "note": "1s of C in CH5AlN, bonded to 3 H and Al; its sort is unchecked against measurements", "r²SCAN": 289.04, "HSE06": 289.09, "PBEsol": 289.13}, {"member": "Ga", "note": "1s of C in CH5GaN, bonded to 3 H and Ga; its sort is unchecked against measurements", "r²SCAN": 289.99, "HSE06": 290.01, "PBEsol": 290.06}, {"member": "In", "note": "1s of C in CH5InN, bonded to 3 H and In; its sort is unchecked against measurements", "r²SCAN": 290.1, "HSE06": 290.15, "PBEsol": 290.19}], "agreement": {"margin": 0.1, "all methods": {"on_each_member's_sign": {"agree": 3, "disagree": 0}, "on_each_pair's_order": {"agree": 3, "disagree": 0}}, "HSE06 against r²SCAN": {"on_each_member's_sign": {"agree": 3, "disagree": 0}, "on_each_pair's_order": {"agree": 3, "disagree": 0}, "mean_difference": 0.04, "mean_absolute_difference_as_percent_of_the_mean_size": 0.0, "mean_absolute_difference_in_changes_between_members_as_percent_of_their_mean_size": 2.8}, "PBEsol against r²SCAN": {"on_each_member's_sign": {"agree": 3, "disagree": 0}, "on_each_pair's_order": {"agree": 3, "disagree": 0}, "mean_difference": 0.0833, "mean_absolute_difference_as_percent_of_the_mean_size": 0.0, "mean_absolute_difference_in_changes_between_members_as_percent_of_their_mean_size": 1.9}}}, {"quantity": "shift from the substrate's own line, of a surface atom that the species has changed, in eV", "methods_and_checks": ["Plane-wave PAW DFT in VASP 6.6.1, as the difference of total energies with and without a core hole, corrected on a surface for the hole's periodic images. Each functional takes the same structure, which r²SCAN+rVV10 in our DFT code relaxed, mostly from a learned potential's proposal. Each element's binding energies are tied to one measured line, so the functionals' agreement on their size shows little, and it's their changes between members that test them. The runs have a frozen core, and on our test molecules r²SCAN's 2p shifts of Al, Si, P and S were on average 6 to 7% larger than all-electron PySCF's, by up to 0.6 eV, and some metals' were off by as large a share or more. A small shift whose initial- and final-state parts nearly cancel can be off by a larger one. A member with unlike atoms of an element gives the sort that its note names. Unless the quantity names an element, that atom can be of another element from one member to the next, as the one that binds comes first. Outside metals each face has its own zero, its vacuum level, so a change of binding energy between faces includes that of their potentials, and spectra wouldn't show it as it stands. Members can differ in their site and coverage, and their own records have the known errors."], "members": [{"member": "Al", "note": "1s of surface O bonded to Si, and to Al of the species; its sort is unchecked against measurements", "r²SCAN": -1.26, "HSE06": -1.29, "PBEsol": -1.21}, {"member": "Ga", "note": "1s of surface O bonded to Si, and to Ga of the species; its sort is unchecked against measurements", "r²SCAN": -1.06, "HSE06": -1.07, "PBEsol": -0.97}, {"member": "In", "note": "1s of surface O bonded to Si, and to In of the species; its sort is unchecked against measurements", "r²SCAN": -1.42, "HSE06": -1.44, "PBEsol": -1.33}], "agreement": {"margin": 0.1, "all methods": {"on_each_member's_sign": {"agree": 3, "disagree": 0}, "on_each_pair's_order": {"agree": 3, "disagree": 0}}, "HSE06 against r²SCAN": {"on_each_member's_sign": {"agree": 3, "disagree": 0}, "on_each_pair's_order": {"agree": 3, "disagree": 0}, "mean_difference": -0.02, "mean_absolute_difference_as_percent_of_the_mean_size": 1.6, "mean_absolute_difference_in_changes_between_members_as_percent_of_their_mean_size": 5.6}, "PBEsol against r²SCAN": {"on_each_member's_sign": {"agree": 3, "disagree": 0}, "on_each_pair's_order": {"agree": 3, "disagree": 0}, "mean_difference": 0.0767, "mean_absolute_difference_as_percent_of_the_mean_size": 6.1, "mean_absolute_difference_in_changes_between_members_as_percent_of_their_mean_size": 11.1}}}]}